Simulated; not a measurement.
{"material": "amorphous SiO₂/largely crystalline HfO₂ with an oxide layer of 75% Dy and 25% Zr", "family": "dipole layers between amorphous silica and largely crystalline hafnia", "design": {"dopant": "Dy", "codopant": "Zr", "share": 25}, "added_cations_1e14_per_cm2": {"Dy": 5.44, "Zr": 1.81}, "method": "Learned potentials made this structure. NEP89 quenched the two films, and PET-MAD relaxed them, and then, with every mass set to 25 u, melted the middle of the stack at 5000 K, held it at 3200 K for 4.5 ps, cooled it to 1400 K in 9 ps and then to 100 K, and relaxed it. r²SCAN in our DFT code at 500 eV (PAW, Γ point, dipole correction) then relaxed it for up to 12 steps, towards 0.12 eV/Å. Atoms tagged 0 stayed where the potentials put them, and those tagged 2 moved as one body. The undoped stacks' and crystalline oxides' values were calculated beforehand in our DFT code, with the same PAW files. A threshold shift is the vacuum step of a blank, which is the same stack with a layer of HfO₂, less this stack's. The learned potential is poor for open 4f shells, so it melted Y in place of Dy, and only the DFT relaxation tells the two apart. There Dy is trivalent, with its 4f electrons held in the core, so their levels are left out of the gap.", "check_against_measurements": "This method missed its check: for six elements, differences between mean shifts were 0.32 V off, where 0.25 was allowed and predicting no change gives 0.44. That supports a large change's direction, and not its size. The other quantities are unchecked. Measured with Dy alone, in other stacks: about −0.25 V from a 1 nm cap, of which an unknown share reached the interface (Van Elshocht et al., Journal of Vacuum Science and Technology B 27, 209, 2009). No measured shift was compared for Zr.", "limits": "There is no silicon channel, gate metal or fixed charge, and the layer was put at the interface by hand. The potentials have no explicit long-range electrostatics. PET-MAD's energies favour large dipoles more than r²SCAN's do, so it probably exaggerates differences between layers. The slab's free faces can set its gap. The melt's height is fixed by an assumed volume for each oxide, which the added thickness mostly repeats.", "note": "This is one small glass. Its step scatters from glass to glass by 0.6 to 1.2 V, depending on the layer, so only the mean of many is a prediction. A state's shares are as our DFT code divides it among the atoms, and another division would give other shares.", "caution": "Some of these results are doubtful; see the notes after them.", "zero_of_the_shifts": "The blank only adds HfO₂ to HfO₂, which should shift nothing, yet its vacuum step lies 0.26 ± 0.05 V from that of the stack with no layer, for an unknown cause. So the zero of these shifts is unsure by about that much, and those from the blank were mostly more negative than the measured ones.", "threshold_shift_of_all_cells_V": {"mean": -0.361, "standard_error": 0.074, "cells": 127, "mean_from_the_stack_with_no_layer": -0.1}, "r2SCAN": {"vacuum_step_hafnia_less_silica_eV": -1.028, "slab_gap_eV": 4.088, "highest_filled_state_shares": {"O": 0.95, "Si": 0.0, "Hf": 0.04, "Dy": 0.0, "Zr": 0.0}, "lowest_empty_state_shares": {"O": 0.34, "Si": 0.02, "Hf": 0.22, "Dy": 0.02, "Zr": 0.39}, "threshold_shift_V": 0.063, "largest_force_left_eV_per_angstrom": 0.117, "dopants": {"Dy": {"effective_coordination_number": 5.47, "oxygen_bond_angstrom": 2.255, "share_of_its_oxygens_on_Si": 0.43, "share_of_its_oxygens_on_Hf": 0.64}, "Zr": {"effective_coordination_number": 5.81, "oxygen_bond_angstrom": 2.119, "share_of_its_oxygens_on_Si": 0.46, "share_of_its_oxygens_on_Hf": 0.69}}, "Si_O_Si_bridges": 40, "oxygens_on_one_Si": 16, "O_O_bonds": 0}, "HSE06_on_that_structure": {"vacuum_step_hafnia_less_silica_eV": -1.099, "slab_gap_eV": 5.223}, "structure_from_the_learned_potentials": {"cell_angstrom": [10.5, 10.5, 29.0], "elements": "O Si Si Si O O O Si O O O O O O O Si O O Si Si O O Si O O Si O O Si O Si O Si O Si O O O Si O O O O O Si Si O O O Si O O O O Si O O Si O O O O O Si O Si O Si Si Si O O O O Hf O O O Hf Hf O Hf O Hf Hf O O Hf O O O O Hf O O O O Hf Hf O O O Hf O O Hf O O O O Hf O Hf Hf O O Hf Hf Hf O O O O O O O O O Hf O O Hf Hf Hf Hf O O O O Hf O O O O Dy O O Dy O O Dy O O O Zr Dy Zr O O O Dy O Dy O O", "tags": "000101011001010100111011011100010111100000010000100101010111101011000101121212111112222212121112122222221121222112121211212212111121221211222111111111111111111111111", "positions_angstrom": [[7.743, 0.365, 5.533], [9.655, 6.299, 8.152], [7.18, 1.645, 6.408], [9.663, 6.245, 11.252], [1.966, 5.513, 5.736], [2.796, 3.89, 9.693], [10.245, 7.582, 7.367], [2.338, 9.308, 10.285], [0.838, 9.887, 10.632], [6.762, 8.245, 5.339], [7.498, 1.3, 7.986], [7.325, 1.606, 11.934], [8.402, 5.485, 7.502], [10.226, 4.813, 14.362], [0.429, 5.288, 8.074], [6.054, 8.881, 14.705], [3.124, 0.401, 6.76], [3.268, 7.054, 7.498], [6.316, 4.332, 14.617], [1.985, 6.948, 12.203], [1.675, 7.635, 13.602], [9.973, 4.476, 5.782], [3.517, 4.935, 13.985], [9.183, 4.794, 11.85], [5.882, 6.712, 7.326], [8.578, 8.596, 13.143], [2.645, 7.93, 11.075], [7.406, 10.166, 10.079], [1.796, 0.036, 7.63], [5.55, 1.588, 6.209], [4.544, 6.226, 8.084], [9.551, 1.23, 10.428], [3.195, 3.532, 8.176], [9.28, 6.529, 9.713], [3.029, 1.167, 11.758], [1.03, 9.73, 18.224], [3.18, 3.403, 14.347], [1.057, 1.199, 8.524], [6.973, 10.341, 8.535], [4.412, 6.795, 5.2], [4.245, 4.676, 7.702], [9.366, 8.758, 5.348], [4.045, 2.17, 8.285], [2.973, 5.581, 12.526], [7.913, 9.271, 5.928], [8.308, 4.665, 6.104], [7.144, 5.593, 5.301], [2.264, 9.379, 8.675], [4.14, 2.308, 12.035], [2.872, 6.86, 5.92], [5.365, 10.351, 8.177], [4.753, 6.166, 9.689], [7.734, 9.245, 7.577], [3.427, 10.427, 10.776], [6.051, 6.814, 5.714], [1.6, 1.754, 11.181], [7.751, 3.126, 6.078], [8.247, 0.569, 11.136], [2.941, 0.474, 13.289], [7.644, 4.843, 13.896], [9.436, 8.675, 14.488], [1.903, 3.441, 7.164], [9.017, 7.457, 12.116], [0.908, 4.65, 6.641], [0.751, 6.258, 11.45], [9.074, 4.281, 13.394], [0.64, 10.018, 6.659], [0.274, 8.526, 6.168], [4.538, 0.976, 7.327], [0.624, 0.95, 10.133], [1.712, 7.989, 5.53], [8.677, 10.145, 12.49], [8.782, 7.862, 19.856], [2.169, 6.038, 21.979], [2.248, 0.948, 17.67], [10.142, 2.543, 21.772], [8.78, 0.84, 19.448], [2.17, 9.538, 21.982], [4.692, 2.534, 19.577], [2.04, 4.307, 18.373], [0.844, 0.593, 15.921], [10.009, 9.609, 16.172], [6.184, 9.559, 18.239], [3.636, 9.537, 23.379], [6.3, 0.794, 22.278], [7.415, 2.545, 21.98], [4.887, 6.043, 21.795], [6.3, 7.792, 22.278], [0.708, 2.276, 18.084], [4.93, 0.791, 23.752], [1.244, 4.162, 16.496], [7.746, 4.294, 23.796], [7.347, 7.847, 18.414], [6.047, 2.602, 18.097], [0.784, 4.283, 20.013], [7.412, 9.544, 21.983], [8.861, 9.303, 17.772], [3.635, 2.537, 23.38], [8.892, 2.542, 23.36], [10.184, 7.792, 23.727], [7.744, 0.795, 23.795], [10.141, 6.041, 21.772], [3.634, 6.037, 23.377], [4.887, 9.543, 21.796], [3.472, 0.78, 15.958], [10.054, 9.636, 19.672], [2.487, 7.787, 23.796], [8.558, 0.677, 15.659], [2.488, 4.287, 23.795], [4.931, 7.789, 23.753], [1.056, 0.787, 22.26], [6.189, 2.667, 14.47], [2.021, 7.83, 18.306], [1.055, 4.287, 22.258], [0.941, 8.171, 16.22], [2.487, 0.787, 23.8], [7.616, 1.252, 13.918], [8.892, 6.041, 23.36], [9.84, 6.07, 19.596], [8.758, 4.242, 19.716], [10.186, 4.289, 23.728], [0.802, 7.835, 20.083], [10.183, 0.792, 23.728], [4.931, 4.291, 23.754], [3.388, 8.536, 16.97], [4.888, 2.544, 21.797], [5.904, 0.857, 20.195], [6.1, 7.792, 20.16], [4.863, 9.582, 19.722], [0.727, 6.183, 18.084], [2.17, 2.536, 21.982], [4.591, 6.051, 19.721], [1.055, 7.788, 22.258], [8.891, 9.542, 23.36], [9.943, 2.488, 19.66], [7.414, 6.043, 21.981], [9.083, 2.681, 13.801], [3.539, 4.302, 19.91], [7.745, 7.792, 23.794], [6.3, 4.293, 22.278], [10.14, 9.542, 21.772], [3.252, 5.989, 18.008], [0.696, 0.822, 20.242], [6.049, 4.33, 20.025], [4.26, 4.512, 10.938], [5.975, 0.061, 14.528], [3.087, 5.897, 15.171], [2.625, 9.214, 14.967], [4.563, 8.301, 14.503], [5.928, 6.26, 18.196], [7.39, 0.882, 17.791], [3.258, 2.705, 18.015], [3.553, 7.918, 19.69], [6.588, 8.172, 16.072], [7.253, 4.367, 18.241], [0.882, 6.09, 15.598], [4.19, 1.676, 14.374], [7.008, 8.421, 13.461], [8.466, 6.111, 17.991], [8.601, 2.946, 17.428], [4.74, 6.822, 16.38], [6.141, 4.813, 16.115], [10.246, 2.69, 15.978], [3.542, 0.496, 19.159], [5.124, 4.949, 13.64]]}, "structure_after_r2SCAN": {"cell_angstrom": [10.5, 10.5, 29.0], "elements": "O Si Si Si O O O Si O O O O O O O Si O O Si Si O O Si O O Si O O Si O Si O Si O Si O O O Si O O O O O Si Si O O O Si O O O O Si O O Si O O O O O Si O Si O Si Si Si O O O O Hf O O O Hf Hf O Hf O Hf Hf O O Hf O O O O Hf O O O O Hf Hf O O O Hf O O Hf O O O O Hf O Hf Hf O O Hf Hf Hf O O O O O O O O O Hf O O Hf Hf Hf Hf O O O O Hf O O O O Dy O O Dy O O Dy O O O Zr Dy Zr O O O Dy O Dy O O", "tags": "000101011001010100111011011100010111100000010000100101010111101011000101121212111112222212121112122222221121222112121211212212111121221211222111111111111111111111111", "positions_angstrom": [[7.743, 0.365, 5.533], [9.655, 6.299, 8.152], [7.18, 1.645, 6.408], [9.451, 6.756, 11.119], [1.966, 5.513, 5.736], [2.776, 3.939, 9.67], [10.245, 7.582, 7.367], [2.348, 9.55, 10.273], [0.832, 10.077, 10.645], [6.762, 8.245, 5.339], [7.498, 1.3, 7.986], [7.172, 1.917, 11.671], [8.402, 5.485, 7.502], [9.54, 5.544, 14.332], [0.429, 5.288, 8.074], [5.764, 9.474, 14.478], [3.124, 0.401, 6.76], [3.268, 7.054, 7.498], [5.942, 4.912, 14.352], [1.745, 7.389, 12.105], [1.327, 8.125, 13.45], [9.973, 4.476, 5.782], [3.033, 5.396, 13.928], [9.079, 5.283, 11.698], [5.882, 6.712, 7.326], [8.378, 9.062, 13.082], [2.732, 8.247, 11.143], [7.387, 10.233, 10.088], [1.796, 0.036, 7.63], [5.55, 1.588, 6.209], [4.544, 6.226, 8.084], [9.466, 1.408, 10.279], [3.195, 3.532, 8.176], [9.074, 6.797, 9.568], [2.887, 1.511, 11.637], [0.611, 10.562, 17.87], [2.744, 3.859, 14.26], [1.057, 1.199, 8.524], [6.973, 10.341, 8.535], [4.412, 6.795, 5.2], [4.245, 4.676, 7.702], [9.366, 8.758, 5.348], [4.045, 2.17, 8.285], [2.463, 5.901, 12.44], [7.913, 9.271, 5.928], [8.308, 4.665, 6.104], [7.144, 5.593, 5.301], [2.264, 9.379, 8.675], [3.97, 2.665, 11.995], [2.872, 6.86, 5.92], [5.365, 10.351, 8.177], [4.701, 6.276, 9.68], [7.734, 9.245, 7.577], [3.358, 10.776, 10.68], [6.051, 6.814, 5.714], [1.437, 2.026, 11.089], [7.751, 3.126, 6.078], [8.153, 0.826, 11.028], [2.714, 0.895, 13.167], [7.094, 5.367, 13.328], [9.169, 9.053, 14.476], [1.903, 3.441, 7.164], [8.766, 7.916, 12.017], [0.908, 4.65, 6.641], [0.538, 6.942, 11.161], [8.637, 4.891, 13.194], [0.64, 10.018, 6.659], [0.274, 8.526, 6.168], [4.538, 0.976, 7.327], [0.538, 1.103, 10.088], [1.712, 7.989, 5.53], [8.625, 10.588, 12.454], [8.372, 8.715, 19.542], [1.747, 6.925, 21.64], [1.822, 1.805, 17.406], [9.72, 3.43, 21.433], [8.374, 1.68, 19.215], [1.748, 10.426, 21.642], [4.292, 3.392, 19.246], [1.624, 5.128, 18.063], [0.416, 1.499, 15.687], [9.728, 10.408, 15.973], [5.785, 10.401, 17.895], [3.214, 10.424, 23.04], [5.878, 1.682, 21.938], [6.993, 3.433, 21.64], [4.466, 6.931, 21.456], [5.878, 8.68, 21.938], [0.346, 3.199, 17.812], [4.509, 1.678, 23.412], [0.833, 5.016, 16.179], [7.324, 5.182, 23.457], [6.939, 8.68, 18.075], [5.657, 3.471, 17.776], [0.358, 5.171, 19.689], [6.991, 10.431, 21.643], [8.494, 10.156, 17.507], [3.214, 3.424, 23.04], [8.47, 3.43, 23.021], [9.763, 8.68, 23.387], [7.322, 1.683, 23.456], [9.719, 6.929, 21.433], [3.213, 6.925, 23.038], [4.465, 10.43, 21.457], [3.089, 1.356, 15.79], [9.651, 10.492, 19.36], [2.066, 8.674, 23.456], [8.193, 1.301, 15.388], [2.066, 5.175, 23.456], [4.509, 8.676, 23.413], [0.634, 1.675, 21.921], [5.865, 3.243, 14.327], [1.662, 8.635, 17.983], [0.634, 5.175, 21.918], [0.731, 8.993, 15.98], [2.065, 1.674, 23.461], [7.286, 1.827, 13.692], [8.47, 6.929, 23.02], [9.442, 6.949, 19.276], [8.334, 5.134, 19.452], [9.764, 5.176, 23.389], [0.405, 8.698, 19.741], [9.761, 1.68, 23.388], [4.509, 5.178, 23.414], [3.18, 9.199, 16.709], [4.466, 3.432, 21.457], [5.517, 1.719, 19.824], [5.69, 8.656, 19.813], [4.457, 10.421, 19.379], [0.331, 7.034, 17.746], [1.748, 3.424, 21.642], [4.172, 6.887, 19.414], [0.633, 8.676, 21.918], [8.47, 10.429, 23.02], [9.503, 3.366, 19.326], [6.993, 6.93, 21.641], [8.679, 3.312, 13.608], [3.116, 5.128, 19.605], [7.324, 8.679, 23.455], [5.878, 5.18, 21.939], [9.719, 10.43, 21.433], [2.859, 6.796, 17.736], [0.311, 1.691, 19.879], [5.63, 5.171, 19.719], [4.005, 4.838, 11.031], [5.619, 0.643, 14.3], [2.67, 6.483, 15.008], [2.406, 9.773, 14.738], [4.311, 8.815, 14.226], [5.551, 7.031, 17.916], [6.986, 1.709, 17.589], [2.886, 3.548, 17.662], [3.152, 8.761, 19.4], [6.268, 8.828, 15.878], [6.874, 5.21, 17.978], [0.361, 6.936, 15.321], [3.892, 2.206, 14.243], [6.778, 9.021, 13.289], [8.087, 6.955, 17.669], [8.273, 3.707, 17.278], [4.391, 7.43, 16.095], [5.945, 5.536, 15.805], [9.856, 3.525, 15.736], [3.123, 1.331, 18.862], [4.628, 5.419, 13.5]]}, "notes_on_the_results": {"known_limit": "Where our DFT code holds a lanthanide's 4f shell in the core, it uses pslibrary's PAW files with an added f projector. That projector was set by agreement with VASP, so a repeat in VASP isn't wholly independent. "}, "run_times": ["melt and quench of 2 cells with the learned potential PET-MAD, 64 runs (165 atoms): 3,005 to 5,240 s each on 4 vCPUs (AMD EPYC).", "r²SCAN relaxation in our DFT code, 128 runs (165 atoms): 149 to 958 s each on 16 vCPUs (AMD EPYC, Intel Xeon).", "HSE06 single point in our DFT code, 4 runs (165 atoms): 611 to 1,019 s each on 16 vCPUs (AMD EPYC, Intel Xeon)."]}